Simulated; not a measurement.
{"formula": "CoV2O6·2H2O", "space_group": "Pnma", "property": "a calculation that gave no result", "of": {"calculation": "magnetocrystalline anisotropy", "settings": {"functional": "r2SCAN", "self-consistent": false}}, "method": {"name": "magnetocrystalline anisotropy, for the crystal as relaxed in r²SCAN+U (U = 2.3 eV on Co and 1 eV on V)", "program": "dft"}, "notes": ["The remaining notes are on the crystal's structure and ground state.", "In our tests on oxides, the gap in r²SCAN with a U missed measured ones by 0.5 eV on average, and was about as often too wide as too narrow.", "r²SCAN+U can choose the wrong magnetic order, or give one to a crystal that really has none."], "caution": "The crystal's structure or ground state is in some doubt; see the notes after the results.", "structure": {"cell": {"a": 5.59, "b": 10.695, "c": 11.789}, "sites": [["Co", "4c", 0.0174, 0.25, 0.0394], ["V", "8d", 0.1917, 0.5301, 0.1736], ["O", "4c", 0.1922, 0.25, 0.3739], ["O", "4c", 0.3456, 0.25, 0.9476], ["O", "8d", 0.0048, 0.0703, 0.7113], ["O", "8d", 0.1198, 0.6131, 0.0624], ["O", "8d", 0.1662, 0.1204, 0.1447], ["H", "4c", 0.0429, 0.25, 0.4157], ["H", "4c", 0.161, 0.25, 0.2933], ["H", "8d", 0.1138, 0.678, 0.4006]], "relaxed_in": "r²SCAN+U (U = 2.3 eV on Co and 1 eV on V)", "starting_structure": "a measured one from the Crystallography Open Database"}, "ground_state": {"method": "r²SCAN+U", "program": "dft", "energy_above_hull_meV_per_atom": 0, "magnetic_order": "antiferromagnetic", "kind_of_order_is_decided_in_this_method": false}, "notes_on_the_results": {"notes": ["The anisotropy is not settled, since the spins' response to spin–orbit coupling comes out unstable. An unstable response may be the method's fault, or the calculated collinear order may be no minimum.", "The remaining notes are on the crystal's structure and ground state.", "The magnetic order is undecided, since the lowest states are too close to rank with confidence.", "The gap depends on the order: in r²SCAN+U and on the same k-points, another state, with a net moment of 1.5 μB per formula unit, has a gap that is 0.07 eV narrower."]}, "run_times": {"this_calculation": ["r²SCAN single point with force-theorem magnetic anisotropy, stopped by an error, 3 runs (60 atoms, 16 k-points, spin-polarised): 3.5 to 15 min each on 16 vCPUs, summing to 24 min."]}}